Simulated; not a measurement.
{"formula": "LiMgAuSn", "space_group": "F-43m", "property": "surface energy and work function", "of": {"face": "(1 0 0)", "termination": "half a plane of MgSn, with LiAu at 1.66 Å beneath it as cut"}, "method": {"name": "r²SCAN on a slab", "program": "dft", "known_error": "In our r²SCAN tests, work functions were 0.2 eV too low on average and up to 0.7 (37 faces of 16 crystals), and five elements' mean surface energies within 21% of measurement; compounds' are untested."}, "notes": ["The surface stress is rough: in our test on one face of a metal, it went from 0.8 to 1.9 N/m with the mesh and the thickness.", "The cut leaves half of one plane on each side, and a face that ends in a whole plane can have very different values.", "The cut breaks 18.2 Mg–Sn (3.31 Å), 9.1 Au–Sn (2.87 Å), 9.1 Li–Au (3.31 Å), 9.1 Li–Mg (2.87 Å), 9.1 Li–Sn (2.87 Å) and 9.1 Mg–Au (2.87 Å) bonds per nm², for the two new faces together.", "The slab is bare and stoichiometric. A learned potential (PET-OMat) chose its cut and starting positions, from which r²SCAN relaxed it, with its middle held. A reconstruction may have been missed, and no other thickness was tried.", "The values leave out spin–orbit coupling."], "caution": "Some of these results are doubtful; see the notes after them.", "structure": {"cell": {"a": 6.626}, "sites": [["Li", "4a", 0, 0, 0], ["Mg", "4c", 0.25, 0.25, 0.25], ["Au", "4b", 0.5, 0.5, 0.5], ["Sn", "4d", 0.75, 0.75, 0.75]], "relaxed_in": "r²SCAN", "starting_structure": "a calculated one from the Materials Project", "slab": {"atoms": 40, "thickness_A": 16.6, "surface_cell": {"a": 6.63, "b": 6.63, "gamma": 90.0}}}, "values": {"surface_energy_J_per_m2": 0.58, "work_function_eV": 3.97, "tensile_surface_stress_averaged_over_directions_N_per_m": 2.1, "outer_atoms_move_out_from_slab_middle_A": {"Mg": -0.36, "Sn": -0.05}}, "ground_state": {"method": "r²SCAN", "program": "dft", "energy_above_hull_meV_per_atom": 72, "magnetic_order": "none"}, "notes_on_the_results": {"notes": ["Relaxing forms new Li–Li bonds of 2.94 Å.", "It moves Li atoms by up to 1.4 Å, so the values are of a face that has rearranged, and may no longer end as it was cut.", "Relaxed in a learned potential, the crystal itself gains a little by distorting, which may have lowered this surface energy by up to 0.04 J/m².", "Another cut of this face gives 0.57 J/m², as the mean of its two sides."]}, "run_times": {"this_property": ["The learned potential PET-OMat, first guess at the structure, which DFT may not use (4 atoms): 9 s on 4 vCPUs (AMD EPYC).", "The learned potential PET-OMat, screening and relaxations of candidate slabs, 3 runs (at most 112 atoms): from 36 s (1 face) to 2.6 min (8 faces) on 16 vCPUs, summing to 4.5 min.", "r²SCAN relaxation in a fixed cell, 6 runs (cell with vacuum): from 15 s (16 atoms, 64 k-points, 5 steps) to 3.4 min (56 atoms, 20 k-points, 6 steps) on 16 vCPUs, summing to 8.1 min.", "r²SCAN single point, 8 runs: from 34 s (8 atoms, 1,386 k-points) to 1.9 min (28 atoms, 84 k-points, cell with vacuum) on 16 vCPUs, summing to 8.6 min.", "r²SCAN single point, 4 runs: from 32 s (16 atoms, 144 k-points, cell with vacuum) to 70 s (8 atoms, 1,620 k-points) on 4 vCPUs (AMD EPYC), summing to 3.4 min.", "Together these used 5.9 vCPU-hours.", "These runs were for 6 cuts of its faces together."]}}